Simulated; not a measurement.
{"formula": "Ca3Rh2Ge3O12", "space_group": "Ia-3d", "property": "band gap", "method": {"name": "HSE06, without phonons or spin–orbit coupling, but for the values that name the coupling", "program": "dft", "known_error": "In our tests on 13 compounds of Ru, Rh or Os without moments, to which it gave under 2.3 eV, HSE06's gap was always wider than the measured one, by 0.35 eV on average."}, "notes": ["If this gap lies between the filled and the empty d levels of Rh, excitations within that shell can absorb light far below it."], "values": {"band_gap_eV": 3.7, "gap_type": "direct", "valence_top_at": "Γ", "conduction_bottom_at": "Γ", "least_direct_gap_eV": 3.7, "band_gap_with_spin_orbit_eV": 3.67}, "structure": {"cell": {"a": 12.36}, "sites": [["Ca", "24c", 0.125, 0, 0.25], ["Rh", "16a", 0, 0, 0], ["Ge", "24d", 0.375, 0, 0.25], ["O", "96h", 0.0338, 0.0532, 0.6536]], "relaxed_in": "r²SCAN", "starting_structure": "a calculated one from the Materials Project"}, "ground_state": {"method": "r²SCAN", "program": "dft", "energy_above_hull_meV_per_atom": 0, "band_gap_eV": 2.13, "magnetic_order": "none"}, "notes_on_the_results": {"notes": ["The gap with spin–orbit coupling is HSE06's, less the 0.03 eV that the coupling takes from the gap in r²SCAN on this structure."]}, "run_times": {"this_property": ["HSE06 single point (80 atoms, 2×2×2 k-mesh): 32 s on 32 vCPUs (Intel Xeon).", "r²SCAN+SOC single point with band energies (80 atoms, 3×3×3 k-mesh, with a search for the band edges over many further k-points): 55 s on 16 vCPUs (AMD EPYC).", "Together these used 32 vCPU-minutes.", "Of these, the runs added for a study of the band edges with spin–orbit coupling (methods run: r²SCAN+SOC) used 15 vCPU-minutes.", "A calculation may also rest on runs that weren't added for it."]}}